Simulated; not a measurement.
{"formula": "Ca2NiIr3As4", "space_group": "P-4m2", "property": "plasma frequency and Fermi velocity", "method": {"name": "r²SCAN", "program": "The DFT code and BoltzTraP2 26.3.1", "known_error": "In our tests on 28 metals, its plasma frequencies missed the measured ones by 13% in the median and were mostly too high, most of all in the magnets Fe and FeSn, at 1.7 and 2.6 times the measured."}, "notes": ["BoltzTraP2 interpolated the bands from 720 irreducible k-points. The sums over the Fermi surface are at 300 K, without spin–orbit coupling. The plasma frequency is Drude's, unscreened. All electrons are taken to have one mean free path λ, which isn't calculated. Correlations that make electrons heavier are left out."], "structure": {"cell": {"a": 4.289, "c": 9.71}, "sites": [["Ca", "2g", 0, 0.5, 0.2532], ["Ni", "1a", 0, 0, 0], ["Ir", "1b", 0.5, 0.5, 0], ["Ir", "2g", 0, 0.5, 0.6202], ["As", "1c", 0.5, 0.5, 0.5], ["As", "1d", 0, 0, 0.5], ["As", "2g", 0, 0.5, 0.8714]], "relaxed_in": "r²SCAN", "starting_structure": "a calculated one from the Alexandria database"}, "values": {"plasma_frequency_eV": 3.83, "rms_fermi_velocity_1e5_m_per_s": 4.91, "resistivity_times_mean_free_path_1e-16_ohm_m2": 17.2, "lowest_plasma_frequency_eV": 2.07, "highest_plasma_frequency_eV": 4.46, "resistivity_times_mean_free_path_along_best_axis_1e-16_ohm_m2": 12.8, "resistivity_times_mean_free_path_along_worst_axis_1e-16_ohm_m2": 55.3}, "ground_state": {"method": "r²SCAN", "program": "dft", "energy_above_hull_meV_per_atom": 93, "magnetic_order": "none"}, "notes_on_the_results": {"notes": ["The plasma frequency is 4.46 eV in the ab plane and 2.07 along c, with a root mean square of 3.83. On their own k-mesh, these sums have 0.42 states per eV and atom at the Fermi level.", "The resistivity times λ is 12.8 × 10⁻¹⁶ Ω m² in the ab plane and 55.3 along c, with a harmonic mean of 17.2."]}, "run_times": {"this_property": ["r²SCAN single point with band energies (10 atoms, 256 k-points, bands at 50 k-points): 28 s on 4 vCPUs (Intel Xeon).", "r²SCAN single point with band energies, 6 runs (10 atoms, 256 k-points): from 17 s (bands at 126 k-points) to 41 s (bands at 320 k-points) on 16 vCPUs (Intel Xeon), summing to 3.0 min.", "BoltzTraP2, band interpolation and Boltzmann transport, 4 runs (10 atoms, 7 bands): from 3 s (50 irreducible k-points) to 5 s (720 irreducible k-points) on 4 vCPUs (AMD EPYC), summing to 15 s.", "Together these used 51 vCPU-minutes."]}}